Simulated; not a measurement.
{"formula": "LiZnF3", "space_group": "R3c", "property": "orbital make-up of the electronic states", "method": {"name": "r²SCAN, with Löwdin's projections of the states", "program": "our DFT code", "known_error": "In our tests on 61 crystals, our DFT code and VASP agreed within 0.05 eV on a centre and 1 point on a share nine times in ten, but another choice of orbitals often changes a share by 10 to 60% of itself, and typically moves a centre by 0.1 eV, or by 0.3 for an early metal's d and 0.7 for a metal's p."}, "notes": ["Our DFT code projects the states on free atoms' orbitals, made orthogonal by Löwdin's method, and our own script averages over energy, so counts and shares are approximate.", "A shell's centre is the mean energy of the middle 80% of its filled states, over all its element's atoms, and its marks are the means around their 10% and 90% points. Its count includes its share of the bonds, so a formally empty shell has one too.", "What a shell has below the lowest energy that is counted, as in the 2s bands of N, O and F, is left out, so its count can be short.", "In our tests against measurement (in arXiv:1505.05245 and arXiv:2007.11150), r²SCAN put the d states of Zn and Cd 1.6 to 3.2 eV too high.", "Energies are from the valence-band top, and states are counted down to −12 eV, or −17 for Zn 3d. A shell may have gaps between its marks, so its centre is a mean and needn't be a level. Weight in a distant band can pull a mark far out, and the centre too.", "The shares of the highest filled and the lowest empty state are means over any states that are degenerate with them. Those within 0.3 eV can differ, since a flatter band nearby can outweigh that state.", "The remaining notes are on the crystal's structure and ground state.", "The gap of a halide in r²SCAN is typically 25 to 35% too narrow, by our tests."], "caution": "Some of these results are doubtful; see the notes after them.", "values": {"filled_shells": {"Zn 3d": {"electrons_per_atom": 10.0, "centre_eV": -2.88, "lower_mark_eV": -4.5, "upper_mark_eV": -0.8}, "F 2p": {"electrons_per_atom": 5.8, "centre_eV": -2.61, "lower_mark_eV": -4.7, "upper_mark_eV": -0.9}}, "shares_within_0.3_eV_of_the_valence_band_top_percent": {"F 2p": 58, "Zn 3d": 41, "the rest": 1}, "shares_within_0.3_eV_of_the_conduction_band_bottom_percent": {"F 2p": 5, "the rest": 95}, "shares_of_the_highest_filled_state_percent": {"F 2p": 59, "Zn 3d": 41, "the rest": 1}, "shares_of_the_lowest_empty_state_percent": {"F 2p": 4, "the rest": 96}}, "structure": {"cell": {"a": 5.065, "c": 13.77}, "sites": [["Li", "6a", 0, 0, 0], ["Zn", "6a", 0, 0, 0.2069], ["F", "18b", 0.0021, 0.3092, 0.1071]], "relaxed_in": "r²SCAN", "starting_structure": "a calculated one, made by putting other elements into a structure from the Materials Project or the Crystallography Open Database and relaxing it with the learned potential PET-OMat"}, "ground_state": {"method": "r²SCAN", "program": "our DFT code", "energy_above_hull_meV_per_atom": 6, "magnetic_order": "none"}, "notes_on_the_results": {"notes": ["The rest of the states lies in shells that aren't named, such as most elements' outer s, or in no orbital, as between the atoms. At the conduction-band bottom it is so large that the named shells are a poor description. Most metals' empty p shells aren't projected on, so their neighbours' counts and shares take in part of that weight."]}, "run_times": {"this_property": ["Our DFT code, r²SCAN single point with density of states (10 atoms, 6×6×6 k-mesh, 13×13×13 k-mesh for the density of states): 17 s on 16 vCPUs (Intel Xeon)."]}}